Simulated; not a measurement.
{"material": "amorphous SiO₂/largely crystalline HfO₂ with an oxide layer of 50% Y and 50% Zr", "family": "dipole layers between amorphous silica and largely crystalline hafnia", "design": {"dopant": "Y", "codopant": "Zr", "share": 50}, "added_cations_1e14_per_cm2": {"Y": 3.63, "Zr": 3.63}, "method": "Learned potentials made this structure. NEP89 quenched the two films, and PET-MAD relaxed them, and then, with every mass set to 25 u, melted the middle of the stack at 5000 K, held it at 3200 K for 4.5 ps, cooled it to 1400 K in 9 ps and then to 100 K, and relaxed it. r²SCAN at 500 eV (PAW, Γ point, dipole correction) then relaxed it for up to 12 steps, towards 0.12 eV/Å. Atoms tagged 0 stayed where the potentials put them, and those tagged 2 moved as one body. The undoped stacks' and crystalline oxides' values were calculated beforehand in the DFT code, with the same PAW files. A threshold shift is the vacuum step of a blank, which is the same stack with a layer of HfO₂, less this stack's.", "check_against_measurements": "This method missed its check: for six elements, differences between mean shifts were 0.32 V off, where 0.25 was allowed and predicting no change gives 0.44. That supports a large change's direction, and not its size. The other quantities are unchecked. Measured with Y alone, in other stacks: −0.14 V for 0.1 nm of its oxide, and −0.22 V for 0.7 nm (Zheng et al., IEEE Transactions on Electron Devices, 2022). No measured shift was compared for Zr.", "limits": "There is no silicon channel, gate metal or fixed charge, and the layer was put at the interface by hand. The potentials have no explicit long-range electrostatics. PET-MAD's energies favour large dipoles more than r²SCAN's do, so it probably exaggerates differences between layers. The slab's free faces can set its gap. The melt's height is fixed by an assumed volume for each oxide, which the added thickness mostly repeats.", "note": "This is one small glass. Its step scatters from glass to glass by 0.6 to 1.2 V, depending on the layer, so only the mean of many is a prediction. A state's shares are as the DFT code divides it among the atoms, and another division would give other shares.", "zero_of_the_shifts": "The blank only adds HfO₂ to HfO₂, which should shift nothing, yet its vacuum step lies 0.26 ± 0.05 V from that of the stack with no layer, for an unknown cause. So the zero of these shifts is unsure by about that much, and those from the blank were mostly more negative than the measured ones.", "threshold_shift_of_all_cells_V": {"mean": -0.286, "standard_error": 0.068, "cells": 128, "mean_from_the_stack_with_no_layer": -0.021}, "r2SCAN": {"vacuum_step_hafnia_less_silica_eV": -0.23, "slab_gap_eV": 4.206, "highest_filled_state_shares": {"O": 0.95, "Si": 0.0, "Hf": 0.03, "Y": 0.0, "Zr": 0.01}, "lowest_empty_state_shares": {"O": 0.54, "Si": 0.14, "Hf": 0.02, "Y": 0.01, "Zr": 0.29}, "threshold_shift_V": -0.654, "largest_force_left_eV_per_angstrom": 0.081, "dopants": {"Y": {"effective_coordination_number": 5.46, "oxygen_bond_angstrom": 2.256, "share_of_its_oxygens_on_Si": 0.25, "share_of_its_oxygens_on_Hf": 0.7}, "Zr": {"effective_coordination_number": 4.8, "oxygen_bond_angstrom": 2.033, "share_of_its_oxygens_on_Si": 0.26, "share_of_its_oxygens_on_Hf": 0.74}}, "Si_O_Si_bridges": 44, "oxygens_on_one_Si": 8, "O_O_bonds": 0}, "structure_from_the_learned_potentials": {"cell_angstrom": [10.5, 10.5, 29.0], "elements": "O Si O O O O Si O O O Si O O Si O O Si Si Si O O Si O O O Si Si O Si O O O Si O O Si Si O O Si O Si O Si O O O O Si Si O O Si O O Si O O Si O O O O O O O Si O O O Si O O O Hf O O O O O Hf O O Hf O O Hf O O O Hf O O O Hf O O O Hf O Hf O O O O O O O O O O O Hf O O Hf Hf Hf O O Hf O O Hf Hf Hf Hf Hf Hf Hf O O O Hf Hf Hf O O O O O O Hf O O O O Y O O Y Y O O Zr O Zr Zr O O Y Zr O O O O", "tags": "0100100010110011011101001011001101001001100010000001001000010111011011111122122211121122122121122121112221121222221121222221212221111111211112121111111111111111111111", "positions_angstrom": [[7.891, 5.193, 6.294], [9.311, 1.816, 10.374], [6.822, 0.282, 8.024], [1.609, 0.13, 7.975], [1.914, 1.389, 10.244], [0.536, 1.276, 5.853], [8.693, 3.921, 6.958], [8.406, 7.182, 7.996], [6.201, 9.747, 12.177], [0.491, 7.145, 7.888], [8.829, 4.676, 10.072], [7.796, 1.734, 9.842], [2.058, 3.404, 5.344], [9.74, 7.282, 8.934], [9.658, 6.098, 10.087], [7.122, 8.917, 9.866], [4.563, 2.6, 8.233], [4.738, 10.179, 11.566], [3.221, 4.808, 11.329], [7.322, 4.925, 10.62], [5.439, 8.671, 7.727], [9.932, 9.388, 11.211], [3.94, 5.146, 5.206], [1.858, 6.798, 5.615], [3.076, 7.522, 10.327], [4.308, 0.776, 5.904], [5.996, 5.837, 10.856], [3.785, 9.251, 12.486], [6.03, 9.64, 8.878], [7.02, 7.79, 5.821], [8.631, 8.769, 12.067], [4.156, 1.145, 11.85], [7.302, 1.797, 8.29], [9.932, 8.7, 9.743], [4.41, 7.724, 5.46], [0.564, 7.515, 6.292], [8.22, 2.473, 16.883], [9.622, 7.086, 5.664], [4.414, 2.258, 5.156], [3.215, 2.056, 10.937], [9.678, 0.524, 11.314], [1.221, 1.483, 8.777], [6.127, 2.892, 8.331], [3.434, 6.524, 5.942], [3.632, 8.793, 16.114], [3.928, 3.719, 7.278], [5.436, 10.142, 5.547], [4.317, 1.161, 7.496], [8.194, 6.815, 6.415], [3.628, 3.622, 5.689], [8.135, 2.38, 7.006], [2.338, 5.656, 12.39], [0.884, 2.815, 6.274], [3.536, 6.479, 7.551], [10.144, 1.542, 9.028], [1.424, 10.497, 6.353], [8.848, 4.271, 8.519], [2.868, 0.084, 5.616], [5.616, 8.594, 6.111], [9.494, 3.379, 10.878], [0.703, 9.109, 6.034], [6.512, 7.133, 11.722], [2.803, 3.322, 11.822], [4.856, 10.069, 9.937], [10.112, 3.799, 6.185], [4.081, 2.619, 9.728], [3.656, 6.478, 9.197], [1.507, 2.741, 7.79], [2.961, 5.08, 9.761], [1.544, 8.916, 17.732], [7.118, 8.603, 11.458], [5.291, 6.316, 9.478], [6.98, 2.169, 15.963], [6.634, 8.74, 20.059], [10.07, 0.668, 22.315], [8.323, 10.052, 22.028], [5.039, 0.341, 14.665], [6.571, 9.73, 23.84], [8.322, 7.329, 21.836], [8.318, 2.079, 21.829], [2.14, 7.547, 16.262], [2.984, 8.75, 19.84], [6.532, 3.494, 19.948], [4.82, 8.583, 23.417], [1.395, 7.836, 14.42], [4.756, 3.793, 18.029], [1.319, 8.584, 23.421], [1.319, 4.806, 22.031], [8.274, 1.189, 18.014], [4.82, 10.053, 22.026], [8.319, 3.33, 23.415], [3.064, 3.5, 19.926], [8.32, 4.804, 22.028], [1.711, 3.695, 14.743], [8.362, 7.575, 19.767], [3.071, 2.037, 23.784], [3.074, 7.289, 23.793], [6.574, 6.206, 20.164], [6.57, 5.918, 22.32], [3.181, 0.942, 19.955], [4.816, 8.888, 14.521], [8.005, 8.906, 17.836], [4.818, 4.805, 22.029], [6.567, 7.29, 23.788], [6.569, 2.038, 23.782], [5.191, 1.18, 18.027], [3.148, 1.118, 16.536], [4.816, 7.33, 21.833], [10.066, 8.697, 19.631], [4.818, 2.079, 21.828], [10.066, 2.036, 23.787], [1.319, 10.054, 22.028], [3.069, 0.668, 22.314], [1.316, 7.332, 21.838], [1.492, 3.665, 17.94], [8.342, 2.38, 19.813], [8.321, 8.582, 23.419], [3.075, 4.987, 18.43], [3.068, 9.73, 23.841], [1.316, 2.081, 21.831], [4.818, 3.33, 23.414], [10.072, 9.729, 23.844], [10.067, 7.287, 23.797], [1.303, 7.618, 19.7], [10.069, 5.92, 22.322], [1.303, 2.346, 19.684], [1.318, 3.332, 23.417], [6.572, 0.667, 22.313], [3.068, 5.92, 22.321], [4.971, 1.841, 15.893], [4.51, 3.443, 14.857], [10.06, 3.469, 19.775], [6.647, 0.955, 20.203], [6.405, 5.059, 18.398], [4.767, 7.708, 19.776], [4.82, 2.426, 19.667], [6.569, 4.478, 23.842], [2.965, 6.179, 20.163], [8.024, 3.674, 18.01], [9.973, 0.98, 20.178], [1.366, 6.396, 18.041], [10.069, 4.477, 23.844], [3.12, 10.317, 18.156], [3.068, 4.478, 23.844], [8.296, 6.311, 18.224], [6.616, 8.386, 15.036], [10.094, 6.21, 20.174], [10.054, 8.98, 14.352], [3.013, 5.723, 16.274], [10.461, 0.017, 15.729], [10.087, 4.916, 18.185], [10.066, 10.144, 17.967], [4.728, 6.35, 18.334], [1.243, 1.012, 18.201], [3.204, 4.811, 14.48], [4.892, 9.179, 18.292], [7.641, 7.319, 16.382], [6.581, 10.193, 18.618], [4.823, 5.048, 11.686], [3.827, 7.117, 13.883], [1.185, 2.09, 16.092], [2.461, 7.698, 12.458], [6.634, 5.65, 16.469], [9.672, 2.859, 16.367], [0.669, 8.96, 12.143], [9.437, 7.409, 15.637]]}, "structure_after_r2SCAN": {"cell_angstrom": [10.5, 10.5, 29.0], "elements": "O Si O O O O Si O O O Si O O Si O O Si Si Si O O Si O O O Si Si O Si O O O Si O O Si Si O O Si O Si O Si O O O O Si Si O O Si O O Si O O Si O O O O O O O Si O O O Si O O O Hf O O O O O Hf O O Hf O O Hf O O O Hf O O O Hf O O O Hf O Hf O O O O O O O O O O O Hf O O Hf Hf Hf O O Hf O O Hf Hf Hf Hf Hf Hf Hf O O O Hf Hf Hf O O O O O O Hf O O O O Y O O Y Y O O Zr O Zr Zr O O Y Zr O O O O", "tags": "0100100010110011011101001011001101001001100010000001001000010111011011111122122211121122122121122121112221121222221121222221212221111111211112121111111111111111111111", "positions_angstrom": [[7.891, 5.193, 6.294], [9.302, 1.852, 10.368], [6.822, 0.282, 8.024], [1.609, 0.13, 7.975], [1.911, 1.395, 10.242], [0.536, 1.276, 5.853], [8.693, 3.921, 6.958], [8.406, 7.182, 7.996], [6.18, 9.766, 12.14], [0.491, 7.145, 7.888], [8.82, 4.692, 10.072], [7.792, 1.761, 9.834], [2.058, 3.404, 5.344], [9.74, 7.282, 8.934], [9.66, 6.11, 10.086], [7.107, 8.9, 9.851], [4.563, 2.6, 8.233], [4.729, 10.228, 11.537], [3.19, 4.828, 11.267], [7.31, 4.94, 10.603], [5.439, 8.671, 7.727], [9.894, 9.425, 11.14], [3.94, 5.146, 5.206], [1.858, 6.798, 5.615], [3.057, 7.554, 10.247], [4.308, 0.776, 5.904], [5.981, 5.845, 10.847], [3.729, 9.312, 12.395], [6.03, 9.64, 8.878], [7.02, 7.79, 5.821], [8.613, 8.786, 12.015], [4.18, 1.203, 11.83], [7.302, 1.797, 8.29], [9.882, 8.733, 9.676], [4.41, 7.724, 5.46], [0.564, 7.515, 6.292], [8.113, 2.565, 16.632], [9.622, 7.086, 5.664], [4.414, 2.258, 5.156], [3.206, 2.081, 10.928], [9.637, 0.549, 11.293], [1.221, 1.483, 8.777], [6.127, 2.892, 8.331], [3.434, 6.524, 5.942], [3.53, 8.805, 15.95], [3.928, 3.719, 7.278], [5.436, 10.142, 5.547], [4.317, 1.161, 7.496], [8.194, 6.815, 6.415], [3.628, 3.622, 5.689], [8.135, 2.38, 7.006], [2.272, 5.69, 12.273], [0.884, 2.815, 6.274], [3.536, 6.479, 7.551], [10.143, 1.565, 9.024], [1.424, 10.497, 6.353], [8.848, 4.271, 8.519], [2.868, 0.084, 5.616], [5.616, 8.594, 6.111], [9.49, 3.405, 10.878], [0.703, 9.109, 6.034], [6.496, 7.137, 11.718], [2.77, 3.353, 11.785], [4.857, 10.115, 9.909], [10.112, 3.799, 6.185], [4.058, 2.644, 9.713], [3.66, 6.49, 9.177], [1.507, 2.741, 7.79], [2.955, 5.088, 9.699], [1.405, 9.001, 17.519], [7.089, 8.608, 11.446], [5.292, 6.328, 9.461], [6.888, 2.264, 15.687], [6.528, 8.852, 19.822], [9.948, 0.779, 22.066], [8.201, 10.163, 21.779], [4.974, 0.355, 14.518], [6.449, 9.841, 23.591], [8.2, 7.44, 21.587], [8.196, 2.19, 21.58], [2.004, 7.604, 16.106], [2.858, 8.846, 19.596], [6.416, 3.608, 19.711], [4.698, 8.694, 23.168], [1.347, 7.89, 14.235], [4.639, 3.889, 17.791], [1.197, 8.696, 23.172], [1.197, 4.917, 21.782], [8.165, 1.282, 17.753], [4.698, 10.164, 21.776], [8.197, 3.441, 23.166], [2.955, 3.596, 19.698], [8.198, 4.915, 21.779], [1.575, 3.795, 14.553], [8.252, 7.667, 19.534], [2.949, 2.148, 23.535], [2.952, 7.4, 23.544], [6.454, 6.323, 19.911], [6.448, 6.028, 22.07], [3.078, 1.042, 19.707], [4.754, 8.909, 14.405], [7.902, 8.982, 17.599], [4.696, 4.916, 21.78], [6.445, 7.4, 23.539], [6.447, 2.149, 23.533], [5.129, 1.301, 17.774], [3.044, 1.175, 16.307], [4.694, 7.441, 21.584], [9.946, 8.8, 19.415], [4.696, 2.19, 21.579], [9.944, 2.147, 23.538], [1.197, 10.165, 21.779], [2.947, 0.779, 22.064], [1.194, 7.443, 21.589], [1.389, 3.748, 17.706], [8.222, 2.483, 19.566], [8.199, 8.693, 23.17], [2.966, 5.074, 18.214], [2.946, 9.842, 23.592], [1.194, 2.192, 21.582], [4.696, 3.441, 23.165], [9.95, 9.84, 23.595], [9.945, 7.398, 23.548], [1.172, 7.704, 19.479], [9.947, 6.031, 22.073], [1.19, 2.456, 19.445], [1.196, 3.443, 23.168], [6.45, 0.778, 22.064], [2.946, 6.031, 22.072], [4.877, 1.898, 15.691], [4.387, 3.482, 14.642], [9.941, 3.57, 19.514], [6.528, 1.063, 19.953], [6.283, 5.154, 18.161], [4.658, 7.814, 19.537], [4.717, 2.52, 19.43], [6.447, 4.589, 23.593], [2.845, 6.283, 19.921], [7.89, 3.757, 17.758], [9.841, 1.081, 19.916], [1.24, 6.47, 17.818], [9.947, 4.588, 23.595], [2.977, 10.385, 17.946], [2.946, 4.589, 23.595], [8.19, 6.385, 18.0], [6.589, 8.45, 14.829], [9.977, 6.31, 19.927], [9.994, 9.044, 14.202], [2.912, 5.797, 16.089], [10.382, 0.104, 15.526], [9.972, 4.986, 17.912], [9.945, 10.249, 17.774], [4.615, 6.456, 18.093], [1.134, 1.103, 17.978], [3.097, 4.873, 14.318], [4.776, 9.306, 18.082], [7.603, 7.374, 16.172], [6.478, 10.286, 18.382], [4.788, 5.058, 11.645], [3.804, 7.144, 13.699], [1.081, 2.161, 15.879], [2.419, 7.738, 12.347], [6.553, 5.737, 16.224], [9.57, 2.973, 16.136], [0.654, 9.014, 12.022], [9.444, 7.454, 15.494]]}, "run_times": ["melt and quench of 2 cells with the learned potential PET-MAD, 64 runs (166 atoms): 2,063 to 6,118 s each on 4 vCPUs (AMD EPYC, Intel Xeon).", "r²SCAN relaxation, 128 runs (166 atoms): 125 to 1,102 s each on 16 vCPUs (AMD EPYC, Intel Xeon).", "HSE06 single point, 4 runs (166 atoms): 423 to 1,475 s each on 16 vCPUs (AMD EPYC, Intel Xeon)."]}